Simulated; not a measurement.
{"formula": "Ba4Lu6O13", "space_group": "Iba2", "property": "refractive index and optical absorption", "method": {"name": "r²SCAN by independent particles, moved to HSE06's gap, without excitons, local fields, phonons or spin–orbit coupling", "program": "dft", "known_error": "In our tests on 54 crystals with direct gaps over 1.2 eV, it missed the refractive index measured below the gap by 3% on average, while Abbe numbers were about a quarter too high, and absorption near the edge was often only half the measured."}, "notes": ["r²SCAN puts lutetium's filled 4f level too high, so it may form the valence top here or mix into it, where a real crystal's doesn't.", "The onsets share the error of HSE06's gap. In our tests on 150 semiconductors to which it gave 1 to 4 eV, HSE06 missed the measured gap by 0.3 eV on average, and was up to about 1 eV too narrow in ionic ones.", "The remaining notes are on the crystal's structure and ground state.", "The gap in r²SCAN is typically 20 to 30% too narrow, by our tests."], "caution": "Some of these results are doubtful; see the notes after them.", "values": {"refractive_index_at_long_wavelengths": 1.93, "electronic_permittivity": 3.71, "refractive_index_at_589_nm": 1.96, "refractive_index_at_589_nm_by_polarisation": {"along a": 1.94, "along b": 1.98, "along c": 1.96}, "birefringence_at_long_wavelengths": 0.033, "birefringence_at_589_nm": 0.035, "abbe_number": 41, "onset_of_direct_absorption_at_1_per_μm_eV": 4.76, "onset_above_band_gap_eV": 0.97, "onset_of_direct_absorption_at_10_per_μm_eV": 6.02, "direct_absorption_at_589_nm_per_μm": 0, "efficiency_of_an_ideal_solar_cell_0.5_μm_thick_by_direct_absorption_percent": 0.0}, "structure": {"cell": {"a": 12.184, "b": 20.907, "c": 5.982}, "sites": [["Ba", "8c", 0.1202, 0.3337, 0], ["Ba", "8c", 0.1423, 0.1584, 0.0056], ["Lu", "8c", 0.1036, 0.4502, 0.5117], ["Lu", "8c", 0.1233, 0.2419, 0.5012], ["Lu", "8c", 0.129, 0.0351, 0.5758], ["O", "4a", 0, 0, 0.3146], ["O", "8c", 0.0037, 0.2351, 0.7591], ["O", "8c", 0.0671, 0.4507, 0.8644], ["O", "8c", 0.1162, 0.3512, 0.4814], ["O", "8c", 0.1442, 0.1307, 0.5038], ["O", "8c", 0.2267, 0.0315, 0.8869], ["O", "8c", 0.2495, 0.2534, 0.7513]], "relaxed_in": "r²SCAN", "starting_structure": "a calculated one from the Materials Project"}, "ground_state": {"method": "r²SCAN", "program": "dft", "energy_above_hull_meV_per_atom": 64, "magnetic_order": "none"}, "notes_on_the_results": {"notes": ["Every transition is moved up by 1.23 eV, which makes the least direct gap 3.79 eV, as in HSE06. That is also its band gap.", "The transition across r²SCAN's least direct gap, at Γ, is weak: its Kane energy 2|p|²/m is 0.09 eV, as a mean over polarisations (0.00 along a, 0.00 along b and 0.26 along c). The first transition at that point whose mean Kane energy is 1 eV or more lies 2.15 eV higher.", "Direct absorption that is under 1 per μm, but can still matter in a thick piece, begins at the least direct gap of 3.79 eV.", "Some polarisation reaches 1 per μm at 4.65 eV, and at 5.26 eV all of them do, a spread of 0.61 eV. By axis, it is first reached at 5.11 eV along a, 4.65 eV along b and 5.23 eV along c.", "Up to 11 eV, the mean ε₂, smoothed by 0.1 eV, has a peak of 5.1 at 8.7 eV.", "Spin–orbit coupling, which is left out, narrows the least direct gap by 0.08 eV, and may move the onsets by as much.", "The remaining notes are on the crystal's structure and ground state.", "The crystal's relaxation began in space group P1 with 46 atoms in the primitive cell, and ended within 0.03 Å of the higher symmetry of space group Iba2."]}, "run_times": {"this_property": ["HSE06 single point with band energies (46 atoms, 12 k-points, bands at 4 k-points): 2.0 min on 32 vCPUs (AMD EPYC).", "r²SCAN single point with independent-particle optics (46 atoms, 36 k-points, 18-point k-mesh for the optics, 522 bands, k·p interpolation between the k-points): 4.7 min on 16 vCPUs (AMD EPYC).", "r²SCAN single point with independent-particle optics (46 atoms, 36 k-points, 1 k-point for the optics, 176 empty bands): 2.9 min on 16 vCPUs (AMD EPYC).", "Together these used 3.1 vCPU-hours."]}}